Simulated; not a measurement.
{"formula": "FeRh2Zn", "space_group": "Fm-3m", "property": "optical response and colour of a metal", "method": {"name": "r²SCAN", "program": "dft", "known_error": "In our tests on 21 metals, its reflectance near 633 nm missed the measured one by 4 percentage points in the median, but by 19 to 28 in copper, TiN and AuAl₂, and in an earlier test by 38 in VN."}, "notes": ["The spectrum is that of independent particles, without local fields or spin–orbit coupling. The free electrons' damping isn't calculated, but taken as 0.1 eV. The transitions between bands are smeared by 0.1 eV, and their lifetimes, which would smooth peaks and dips, are left out.", "A reflectance is a flat surface's at normal incidence, and the colour is that of its mirror reflection in daylight. They and ε are means over polarisations. The film is free-standing and has that mean ε, and the sunlight is AM1.5G. The sphere is far smaller than the wavelength, and a value for a range is a mean over photon energy.", "These are the figures of the magnetic order that is given, and can change much with that order. The plasma energy and colour can be far off if the moments are false.", "The lowest plasmon is taken as the first energy at which ε₁ rises through zero with an ε₂ under 2, or under 5 if that zero is sharp. The strongest peak of energy loss can lie far higher. Over 8 eV ε₁ often grazes zero, so the plasmon can be many eV wide, and another zero could have counted. Its energy hasn't been tested against measurement.", "The remaining notes are on the crystal's structure and ground state.", "r²SCAN can give a metal moments that are too large, or that the real one lacks, and can choose the wrong order."], "structure": {"cell": {"a": 5.963}, "sites": [["Fe", "4a", 0, 0, 0], ["Rh", "8c", 0.25, 0.25, 0.25], ["Zn", "4b", 0.5, 0.5, 0.5]], "relaxed_in": "r²SCAN", "starting_structure": "a calculated one from the Open Quantum Materials Database"}, "values": {"unscreened_plasma_energy_of_free_electrons_eV": 5.02, "lowest_plasmon_eV": 18.98, "interband_onset_eV": null, "reflectance_percent": {"450 nm": 63, "550 nm": 61, "633 nm": 60, "650 nm": 59}, "permittivity_at_633_nm": {"ε1": 7.3, "ε2": 35}, "interband_ε2": {"0.5 eV": 20, "0.75 eV": 11, "1 eV": 11, "1.25 eV": 28, "1.5 eV": 34, "2 eV": 35, "3 eV": 18, "5 eV": 6.0}, "colour_CIELAB": {"L*": 83, "a*": 0, "b*": -2, "C*": 2}, "sunlight_absorbed_by_an_opaque_piece_percent": 40, "daylight_through_a_10_nm_film_percent": 12, "absorption_of_a_small_sphere_in_water_um2_per_um3": {"400 to 700 nm": 9.7, "700 to 1350 nm": 3.5}, "mean_interband_ε2_from_800_to_2500_nm": 19}, "ground_state": {"method": "r²SCAN", "program": "dft", "energy_above_hull_meV_per_atom": 0, "magnetic_order": "ferromagnetic"}, "notes_on_the_results": {"notes": ["The mean ε₁ first rises through zero at 0.88 eV, but with an ε₂ of 15 that is too damped to count as a plasmon. The lowest zero that is sharp, or has little loss, is the plasmon at 18.98 eV.", "Up to 8 eV, the mean ε₂ of the transitions between bands has local peaks of 23 at 0.4 eV and 35 at 2.0 eV. It is already over 1 at 0.3 eV, the lowest energy that is looked at, so no onset is given. A clear window, in which it stays under 1 just above the plasmon, is looked for only where the plasmon lies under 5 eV.", "Between 0.5 and 5 eV, a small sphere of it in water absorbs with its most prominent peak at 0.88 eV, where its cross-section for each volume is 5.9 μm² per μm³ and ε is −0.30 + 15i. By 5 eV that cross-section has risen further, to 86. The sphere's plasmon needs ε₁ near −3.5 and a small ε₂."]}, "run_times": {"this_property": ["r²SCAN single point with independent-particle optics (4 atoms, 16×16×16 k-mesh, 67 bands, k·p interpolation between the k-points, spin-polarised): 62 s on 4 vCPUs (AMD EPYC)."]}}